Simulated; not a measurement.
{"formula": "BaPtO2", "space_group": "Cmcm", "property": "Seebeck coefficient against doping and temperature", "of": {"carriers": "electrons"}, "method": {"name": "Boltzmann equation at a constant relaxation time, on r²SCAN's bands with spin–orbit coupling", "program": "The DFT code and BoltzTraP2 26.3.1", "known_error": "In our only tests with gaps over 1 eV in r²SCAN, on three oxides and TiCoSb, whose gaps reach 2.2 eV, it fell short of all 14 measured coefficients, typically by a third."}, "notes": ["BoltzTraP2 interpolated the bands from 350 k-points that symmetry leaves distinct, and misses further points near the edges by about 1 meV.", "Each mass is that of one parabolic band with as many electrons and the same conductivity or Seebeck coefficient. Those are of the electrons alone, and count the undoped crystal's own among them.", "The values without an axis are for grains of all orientations side by side.", "While one sign of carrier conducts, the coefficient depends on how the relaxation time changes with energy, and not on its length. The second set of values has scattering in proportion to the density of states, which in doped crystals missed measurements by more, nearly always falling short, and sometimes had the wrong sign.", "Doping only moves the Fermi level in the static crystal's bands, which is crude at 10²¹ per cm³. Phonon drag and polarons are left out, and whether the crystal can be so doped or so heated isn't calculated."], "caution": "Some of these results are doubtful; see the notes after them.", "structure": {"cell": {"a": 5.78, "b": 9.085, "c": 5.567}, "sites": [["Ba", "4c", 0, 0.345, 0.25], ["Pt", "4a", 0, 0, 0], ["O", "8g", 0.2272, 0.0816, 0.25]], "relaxed_in": "r²SCAN", "starting_structure": "a calculated one from the Alexandria database"}, "values": {"net_doping_per_cm3": [1e+18, 1e+19, 1e+20, 1e+21], "seebeck_coefficient_microvolt_per_K": {"300 K": [-441, -247, -87, -53], "600 K": [-532, -335, -155, -86], "900 K": [-494, -402, -219, -115]}, "seebeck_coefficient_with_scattering_by_density_of_states_microvolt_per_K": {"300 K": [-393, -203, -56, 50], "600 K": [-480, -284, -107, 30], "900 K": [-510, -334, -146, 6]}, "seebeck_coefficient_by_axis_microvolt_per_K": {"a": {"300 K": [-444, -250, -89, -47], "600 K": [-534, -338, -156, -82], "900 K": [-590, -403, -218, -113]}, "b": {"300 K": [-458, -264, -101, -42], "600 K": [-554, -358, -175, -81], "900 K": [-612, -425, -238, -116]}, "c": {"300 K": [-436, -242, -82, -61], "600 K": [-524, -328, -149, -90], "900 K": [-413, -394, -214, -116]}}, "conductivity_over_relaxation_time_1e18_per_ohm_m_s": {"300 K": [0.049, 0.48, 4.5, 32], "600 K": [0.045, 0.45, 4.2, 30], "900 K": [0.048, 0.4, 3.8, 27]}, "conductivity_over_relaxation_time_by_axis_1e18_per_ohm_m_s": {"a": {"300 K": [0.043, 0.43, 4.1, 27], "600 K": [0.041, 0.41, 3.9, 26], "900 K": [0.041, 0.37, 3.5, 24]}, "b": {"300 K": [0.018, 0.18, 2.0, 20], "600 K": [0.019, 0.2, 2.0, 18], "900 K": [0.022, 0.19, 1.9, 16]}, "c": {"300 K": [0.085, 0.83, 7.3, 49], "600 K": [0.074, 0.74, 6.7, 46], "900 K": [0.081, 0.64, 6.0, 41]}}, "undoped_seebeck_coefficient_microvolt_per_K": {"600 K": -135, "900 K": -70}, "undoped_seebeck_coefficient_with_scattering_by_density_of_states_microvolt_per_K": {"600 K": -808, "900 K": -507}, "undoped_seebeck_coefficient_by_axis_microvolt_per_K": {"a": {"600 K": -944, "900 K": -680}, "b": {"600 K": -968, "900 K": -702}, "c": {"600 K": 178, "900 K": 171}}, "undoped_conductivity_over_relaxation_time_1e18_per_ohm_m_s": {"600 K": 0.00049, "900 K": 0.024}, "undoped_conductivity_over_relaxation_time_by_axis_1e18_per_ohm_m_s": {"a": {"600 K": 0.00028, "900 K": 0.013}, "b": {"600 K": 0.00013, "900 K": 0.0068}, "c": {"600 K": 0.0011, "900 K": 0.051}}, "undoped_carriers_of_each_sign_per_cm3": {"600 K": 6700000000000000.0, "900 K": 3.5e+17}, "fermi_level_above_the_conduction_band_bottom_eV": {"300 K": [-0.07, 0.0, 0.11, 0.41], "600 K": [-0.19, -0.07, 0.08, 0.38], "900 K": [-0.34, -0.16, 0.04, 0.33]}, "conductivity_mass_in_electron_masses": {"300 K": [0.58, 0.58, 0.63, 0.88], "600 K": [0.63, 0.63, 0.67, 0.94], "900 K": [0.7, 0.7, 0.74, 1.0]}, "seebeck_mass_in_electron_masses": {"300 K": [0.66, 0.66, 0.66, 1.8], "600 K": [0.67, 0.67, 0.69, 1.5], "900 K": [0.76, 0.77, 0.81, 1.4]}, "highest_power_factor_over_relaxation_time_1e10_W_per_m_K2_s": {"300 K": 9.0, "600 K": 22, "900 K": 36}, "doping_at_that_power_factor_per_cm3": {"300 K": 1e+21, "600 K": 1e+21, "900 K": 1e+21}, "seebeck_coefficient_at_that_power_factor_microvolt_per_K": {"300 K": -53, "600 K": -86, "900 K": -115}, "with_a_coefficient_of_at_least_100_microvolt_per_K": {"highest_power_factor_over_relaxation_time_1e10_W_per_m_K2_s": {"300 K": 3.8, "600 K": 11}, "doping_at_that_power_factor_per_cm3": {"300 K": 4e+19, "600 K": 3e+20}, "seebeck_coefficient_at_that_power_factor_microvolt_per_K": {"300 K": -140, "600 K": -101}}, "gap_of_these_bands_eV": 1.06}, "ground_state": {"method": "r²SCAN", "program": "dft", "energy_above_hull_meV_per_atom": 75, "magnetic_order": "none"}, "notes_on_the_results": {"notes": ["The undoped crystal's own electrons and holes change the coefficient by 10 μV/K or more up to 10¹⁸ per cm³ at 900 K, and the second set's often at heavier doping and lower temperature too. Those values hang on the gap, and on giving electrons and holes the same relaxation time. r²SCAN usually makes a gap too narrow. HSE06 gives these bands a gap of 1.85 eV.", "The bands have a gap of 1.06 eV, against a gap of 1.09 eV without spin–orbit coupling.", "Within 0.3 eV of their bottom, the conduction bands have minima at Γ (one valley).", "The undoped values hang on the gap, and the coefficient above all on the assumption that electrons and holes have the same relaxation time. At 600 K they hold only for a perfect crystal, since a real one's defects can outnumber so few carriers. At 600 K the coefficient can be tens of μV/K off, since the sums count no state over 18 kT from the Fermi level. At 300 K the gap is too wide for the sums to give them.", "The highest power factor is sought among the dopings of 10¹⁷ to 10²¹ per cm³ that give the coefficient the carriers' own sign, and leave the Fermi level within 0.5 eV of the gap. At 300, 600 and 900 K it is still rising at one of those limits. At 300 and 600 K its coefficient is under 100 μV/K in size, so the carriers' own conduction of heat would leave a poor thermoelectric.", "The remaining notes are on the crystal's structure and ground state.", "Another structure of this formula, one from our own calculations in space group Cmcm too but with its atoms arranged differently, lies 29 meV per atom below the crystal.", "In our tests on compounds of Rh, Ir, Pd, Pt or Au with oxygen or a halogen, so narrow a gap in r²SCAN was typically 45 to 65% narrower than HSE06's, which may itself be too wide."]}, "run_times": {"this_property": ["r²SCAN+SOC single point with band energies, 3 runs (8 atoms, 60 k-points): from 20 s (bands at 119 k-points) to 35 s (bands at 58 k-points) on 16 vCPUs (Intel Xeon), summing to 87 s.", "BoltzTraP2, band interpolation and Boltzmann transport (8 atoms, 6 bands, 350 irreducible k-points): 5 s on 4 vCPUs (Intel Xeon).", "BoltzTraP2, band interpolation and search for valleys (8 atoms, 6 bands, 350 irreducible k-points): 3 s on 4 vCPUs (Intel Xeon).", "Together these used 24 vCPU-minutes."]}}